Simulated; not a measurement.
{"formula": "Pd2In3", "space_group": "P-3m1", "property": "relaxed structure and ground state", "method": {"name": "HSEsol", "program": "dft", "in_general": "The crystal is relaxed with density functional theory in a plane-wave PAW code, using HSEsol, a hybrid of PBEsol with a quarter of exact exchange at short range, with spin. DFT starts from a learned potential's guess (PET-MAD or PET-OMat) where that lies near the starting structure, and from the starting structure too where the guess goes far. A few collinear magnetic orders are tried wherever a moment survives, and the relaxation keeps the starting symmetry unless such an order lowers it. All this is at 0 K, for perfectly ordered crystals, without zero-point energy, spin–orbit coupling, a Hubbard U or long-range dispersion forces. Here r²SCAN relaxes each crystal first and searches its magnetic orders. HSEsol then relaxes it again on a coarser k-mesh, and its energy is corrected to the usual mesh by the change that r²SCAN shows between the two. In HSE06, where we tested it, that leaves an error of about 2 meV per atom in an insulator, and up to 20 in a metal. Where both functionals give a crystal no moments and a gap of over 0.15 eV, and r²SCAN shows that the coarser mesh displaces its structure, that is corrected in the same way.", "caveats": ["HSEsol keeps HSE06's screening length, which HSE06's authors chose partly by its agreement with 13 solids' measured band gaps."]}, "notes": ["HSEsol began from r²SCAN's result, and ran on a coarser k-mesh. Its energy is corrected to the usual mesh by the change that r²SCAN shows between the two, which in a metal leaves it uncertain by 5 to 20 meV per atom."], "values": {"volume_Å3_per_atom": 19.38, "density_g_per_cm3": 9.55, "formation_energy_eV_per_atom": -0.665, "band_gap_eV": 0.0, "magnetic_order": "none"}, "structure": {"cell": {"a": 4.517, "c": 5.483}, "sites": [["Pd", "2d", "1/3", "2/3", 0.1479], ["In", "1a", 0, 0, 0], ["In", "2d", "1/3", "2/3", 0.6458]], "relaxed_in": "HSEsol", "starting_structure": "a calculated one from the Materials Project", "before_relaxation": {"space_group": "P-3m1", "cell": {"a": 4.561, "c": 5.564}, "sites": [["Pd", "2d", "1/3", "2/3", 0.15], ["In", "1a", 0, 0, 0], ["In", "2d", "1/3", "2/3", 0.6449]]}}, "notes_on_the_results": {"notes": ["Relaxed Pd₂In₃: space group P-3m1, 5 atoms in the primitive cell, 19.38 Å³ per atom, 9.55 g/cm³", "Neighbours: Pd has 8 In (4 at 2.73, 1 at 2.75 and 3 at 2.84 Å) and 3 Pd at 3.07 Å. In1 has 6 Pd at 2.73 Å and 6 In at 3.25 Å. In2 has 5 Pd (1 at 2.73, 1 at 2.75 and 3 at 2.84 Å) and 6 In (3 at 3.06 and 3 at 3.25 Å).", "Formation energy: −0.665 eV per atom, from fcc Pd (space group Fm-3m, ferromagnetic in the lowest state that our search found in HSEsol, unlike the real metal) and tetragonal In (space group I4/mmm).", "Magnetism: no moments. No lower state with moments came from a search in r²SCAN, or from a start with high spins in HSEsol.", "r²SCAN had relaxed the crystal to 19.96 Å³ per atom.", "Band gap (HSEsol): none, so it is a metal."]}, "run_times": {"this_calculation": ["r²SCAN single point, 7 runs (5 atoms): from 4 s (448 k-points, light settings) to 7 s (972 k-points) on 4 vCPUs (AMD EPYC), summing to 41 s.", "r²SCAN relaxation (5 atoms, 448 k-points, 5 steps): 7 s on 4 vCPUs (AMD EPYC).", "r²SCAN relaxation (5 atoms, 972 k-points, 4 steps): 8 s on 16 vCPUs (AMD EPYC).", "HSEsol single point, 3 runs (5 atoms, 144 k-points): from 29 s to 60 s (spin-polarised) on 16 vCPUs (AMD EPYC), summing to 2.3 min.", "HSEsol relaxation (5 atoms, 144 k-points, 5 steps): 87 s on 16 vCPUs (AMD EPYC).", "Together these used 65 vCPU-minutes."]}}